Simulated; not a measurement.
{"formula": "Ti5TaCo6", "space_group": "Immm", "property": "electric field gradients and quadrupole couplings", "method": {"name": "r²SCAN", "program": "dft", "known_error": "In our tests on 74 crystals, none a known magnet or with a U, 83 quadrupole couplings lay typically 10% from the measured ones, but small ones can be far off, and in four salts with nearly degenerate d orbitals Fe's Mössbauer splittings were mostly 1.6 to 3 times too large."}, "notes": ["The gradients are for atoms at rest. Vzz is the tensor's principal value of largest size. A coupling is the size of eQVzz/h, for the isotope's tabulated quadrupole moment Q (Stone, IAEA, INDC(NDS)-0833, 2021). A site's number counts its element's sites in the structure's order.", "Spin–orbit coupling is left out, which can move the gradients at and beside Ta. In our tests it moved some heavy elements' by next to nothing, and Bi's in Bi₂Se₃ by over half.", "The gradients are those of the magnetic state, whose order, uneven filling of the orbitals or slight distortion can give a site a gradient or an asymmetry that the structure's symmetry forbids. Where it makes a site's atoms differ, the largest is given. An NQR line leaves out the hyperfine field of that order, which would split it.", "The remaining notes are on the crystal's structure and ground state.", "r²SCAN puts the magnetic metals Cr, Fe and Co too low in energy beside many of their compounds, so one that has been made can seem unstable, most of all where that element is among its competing phases.", "r²SCAN can give a metal moments that are too large, or that the real one lacks, and can choose the wrong order."], "caution": "Some of these results are doubtful; see the notes after them.", "structure": {"cell": {"a": 4.244, "b": 6.01, "c": 12.728}, "sites": [["Ti", "2a", 0, 0, 0], ["Ti", "4i", 0, 0, 0.3326], ["Ti", "4j", 0.5, 0, 0.1671], ["Ta", "2d", 0.5, 0, 0.5], ["Co", "4h", 0, 0.2538, 0.5], ["Co", "8l", 0, 0.2483, 0.1674]], "relaxed_in": "r²SCAN", "starting_structure": "a guess, made by putting other elements into a known structure and scaling its cell"}, "values": {"sites": {"Ti1": {"Vzz_1e21_V_per_m2": -1.04, "asymmetry": 0.17, "isotope": "49Ti", "quadrupole_coupling_size_MHz": 6.22, "highest_NQR_line_MHz": 1.33}, "Ti2": {"Vzz_1e21_V_per_m2": 0.62, "asymmetry": 0.02, "isotope": "49Ti", "quadrupole_coupling_size_MHz": 3.69, "highest_NQR_line_MHz": 0.792}, "Ti3": {"Vzz_1e21_V_per_m2": -0.11, "asymmetry": 0.03, "isotope": "49Ti", "quadrupole_coupling_size_MHz": 0.653, "highest_NQR_line_MHz": 0.14}, "Ta": {"Vzz_1e21_V_per_m2": -1.09, "asymmetry": 0.56, "isotope": "181Ta", "quadrupole_coupling_size_MHz": 83.2, "highest_NQR_line_MHz": 17.2}, "Co1": {"Vzz_1e21_V_per_m2": -0.31, "asymmetry": 0.57, "Vzz_axis": "along a", "isotope": "59Co", "quadrupole_coupling_size_MHz": 3.11, "highest_NQR_line_MHz": 0.645}, "Co2": {"Vzz_1e21_V_per_m2": -0.3, "asymmetry": 0.76, "Vzz_axis": "along its bonds to Ta and Ti", "isotope": "59Co", "quadrupole_coupling_size_MHz": 3.06, "highest_NQR_line_MHz": 0.616}}}, "ground_state": {"method": "r²SCAN", "program": "dft", "energy_above_hull_meV_per_atom": 9, "magnetic_order": "ferromagnetic"}, "notes_on_the_results": {"notes": ["At Co1, a coarser mesh of k-points changes the gradient by 15%.", "At Co2, a coarser mesh of k-points changes the gradient by 18%.", "By Löwdin's projections, Co1's d orbitals hold 7.76 electrons, and dxy + dx²−y² − (dxz + dyz)/2 − dz² is +0.01, with z along the axis of Vzz; Co2's d orbitals hold 7.77 electrons, and dxy + dx²−y² − (dxz + dyz)/2 − dz² is +0.01, with z along the axis of Vzz. These counts move charge from anions to cations, so they compare only between sites with like neighbours, and to about 0.03 electron. A positive imbalance makes Vzz more positive, but uneven p orbitals, which aren't counted, often outweigh it.", "At Ti1, Ti2, Ti3 and Ta, a coarser mesh of k-points may change the gradient by up to a quarter, or by 0.04 × 10²¹ V/m² where it is small."]}, "run_times": {"this_property": ["r²SCAN single point with electric field gradients, 2 runs (12 atoms, spin-polarised): 73 s (540 k-points) and 78 s (1,125 k-points) on 16 vCPUs (Intel Xeon).", "r²SCAN single point (12 atoms, 540 k-points, spin-polarised): 66 s on 16 vCPUs (Intel Xeon).", "Together these used 58 vCPU-minutes."]}}